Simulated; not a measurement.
{"series": "A molecule breaks one of a surface atom's bonds (the proton's relay: none; the surface: Si(100)-(2×1), with one H on each dimer atom; the site: 1; the bond: to *SiH (a dimer bond); the atom's end groups: Cl; the atom's bonds to the solid: 3)", "what_changes": "the etchant", "about": "These values are gathered from the members' own records, and the series may have further members that aren't given here. A pair of members is compared in the methods that have both. The methods disagree on it if two put it in opposite orders, each by more than any stated margin, and it's otherwise too close to tell if one is within that margin. Signs are counted likewise. A percentage is null where the mean size is within the margin. Agreement between methods doesn't show that they're right.", "quantities": [{"quantity": "the reaction energy, in eV", "methods_and_checks": [{"for": ["Cl₂"], "about": "Plane-wave PAW DFT on slabs in the DFT code, with no zero-point terms. A learned potential proposed the structures, r²SCAN+rVV10 converged them, and any other method is a single point on those. Where 17 saddles from the same search were set against experiments, mostly for small molecules on silicon and metals, r²SCAN+rVV10's energy from the gas was off by 0.38 eV on average (70% of their mean size), and too low in 16. Against seven measured activation energies of eliminations from silanes, halodisilanes and germanes in the gas, r²SCAN+rVV10 with zero-point terms was off by 0.18 eV on average (8%), and missed our mark on the changes between like reactions (0.28 eV off, or about 100% of their mean size). On those molecules ωB97M-V (7%) and CCSD(T) (5%) met our marks. The highest step of one atom's removal didn't predict the measured activation energies of eight whole etches of Si and SiO₂, and missed our mark. Three of those, all by halogens or their atoms, had a stage for which no path to a stable product was found, and the other five were off by 0.8 eV on average (about 80%). RPBE has no dispersion term, so can put a state that dispersion binds, as it does a large adsorbed molecule, far too high. The methods' agreement is therefore also counted without it. A value “on a cluster” is a hybrid's on the slab, corrected to the named method on a cluster that is cut from it, and so isn't independent of that hybrid's."}, {"for": ["HCl"], "about": "Plane-wave PAW DFT on slabs in the DFT code, with no zero-point terms. A learned potential proposed the structures, r²SCAN+rVV10 converged them, and any other method is a single point on those. Where 17 saddles from the same search were set against experiments, mostly for small molecules on silicon and metals, r²SCAN+rVV10's energy from the gas was off by 0.38 eV on average (70% of their mean size), and too low in 16. Against seven measured activation energies of eliminations from silanes, halodisilanes and germanes in the gas, r²SCAN+rVV10 with zero-point terms was off by 0.18 eV on average (8%), and missed our mark on the changes between like reactions (0.28 eV off, or about 100% of their mean size). On those molecules ωB97M-V (7%) and CCSD(T) (5%) met our marks. The highest step of one atom's removal didn't predict the measured activation energies of eight whole etches of Si and SiO₂, and missed our mark. Three of those, all by halogens or their atoms, had a stage for which no path to a stable product was found, and the other five were off by 0.8 eV on average (about 80%). RPBE has no dispersion term, so can put a state that dispersion binds, as it does a large adsorbed molecule, far too high. The methods' agreement is therefore also counted without it."}], "members": [{"member": "Cl₂", "note": "Its own record lists a doubt. A search for the etchant's first reaction there has a record of its own.", "r²SCAN+rVV10": -3.4, "CCSD(T) on a cluster": -3.46, "HSE06-D3(BJ)": -3.41, "rev-vdW-DF2": -3.13, "RPBE": -2.26, "ωB97M-V on a cluster": -3.55}, {"member": "HCl", "note": "Its own record lists a doubt.", "r²SCAN+rVV10": -0.76, "HSE06-D3(BJ)": -0.76, "rev-vdW-DF2": -0.69, "RPBE": 0.04, "ωB97M-V": -0.9}], "agreement": {"margin": 0.03, "all methods but CCSD(T) on a cluster and RPBE and ωB97M-V on a cluster": {"on_each_member's_sign": {"agree": 2, "disagree": 0}, "on_each_pair's_order": {"agree": 1, "disagree": 0}}, "all methods": {"on_each_member's_sign": {"agree": 1, "disagree": 1}, "on_each_pair's_order": {"agree": 1, "disagree": 0}}, "HSE06-D3(BJ) against r²SCAN+rVV10": {"on_each_member's_sign": {"agree": 2, "disagree": 0}, "on_each_pair's_order": {"agree": 1, "disagree": 0}, "mean_difference": -0.005, "mean_absolute_difference_as_percent_of_the_mean_size": 0.2, "mean_absolute_difference_in_changes_between_members_as_percent_of_their_mean_size": 0.4}, "rev-vdW-DF2 against r²SCAN+rVV10": {"on_each_member's_sign": {"agree": 2, "disagree": 0}, "on_each_pair's_order": {"agree": 1, "disagree": 0}, "mean_difference": 0.17, "mean_absolute_difference_as_percent_of_the_mean_size": 8.2, "mean_absolute_difference_in_changes_between_members_as_percent_of_their_mean_size": 7.6}, "RPBE against r²SCAN+rVV10": {"on_each_member's_sign": {"agree": 1, "disagree": 1}, "on_each_pair's_order": {"agree": 1, "disagree": 0}, "mean_difference": 0.97, "mean_absolute_difference_as_percent_of_the_mean_size": 46.6, "mean_absolute_difference_in_changes_between_members_as_percent_of_their_mean_size": 12.9}}}]}